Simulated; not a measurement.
{"formula": "Ba3SbAs", "space_group": "P2_1/c", "property": "relaxed structure and formation energy", "method": {"name": "r²SCAN+rVV10", "program": "dft", "known_error": "On compounds with a large volume per atom in our tests, it missed measured formation enthalpies by 0.06 eV per atom and volumes by 1.7% on average. Its competing phases and elements may have used any of our builds. Put on one zero, their energies agreed within 0.13 meV per atom in nine of ten, but about one magnetic run in fifty ended in another state."}, "notes": ["A learned potential took the relaxation's first steps, and DFT finished it. No distortion of lower symmetry was looked for, except any that an order of spins or orbitals brings, so the crystal may be unstable against one.", "The values with spin–orbit coupling rest on a further run, with no atom moved. All the others leave it out.", "The hull is built from a list of measured and predicted phases of these elements, in the same method. Most of those were relaxed by a learned potential and then loosely by DFT, which in a few left the potential's cell as it was.", "A label such as Ba1 counts that element's sites, in the structure's order.", "The formation energy is relative to bcc Ba, rhombohedral Sb and grey As.", "Without spin–orbit coupling, a narrow gap in r²SCAN+rVV10 of a compound of Sb, Te, Hg or Tl can be too wide as well as too narrow."], "values": {"formation_energy_eV_per_atom": -1.298, "energy_above_hull_meV_per_atom": 28, "cohesive_energy_eV_per_atom": 3.8, "band_gap_eV": 0.86, "gap_is_direct": false, "least_direct_gap_eV": 0.95, "density_g_per_cm3": 4.96, "volume_Å3_per_atom": 40.76, "magnetic_order": "none", "formation_energy_with_spin_orbit_eV_per_atom": -1.3, "band_gap_with_spin_orbit_eV": 0.81, "least_direct_gap_with_spin_orbit_eV": 0.9, "dimensions_of_bonding": 3, "is_polar": false, "nearest_neighbours_Å": {"Ba–As": 3.18, "Ba–Sb": 3.48}, "neighbours": {"Ba1": "4 As at 3.25 to 3.44 Å and 1 Sb at 3.48 Å [BaAs₄, all to one side, with angles of 74 to 158°]", "Ba2": "2 As at 3.32 and 3.58 Å and 3 Sb (1 at 3.52, 1 at 3.54 and 1 at 3.62 Å)", "Ba3": "1 As at 3.18 Å and 4 Sb at 3.57 to 3.87 Å", "Sb": "8 Ba at 3.48 to 3.87 Å", "As": "7 Ba at 3.18 to 3.58 Å"}, "shortest_distances_of_other_pairs_Å": {"Ba–Ba": 3.79}, "lowest_mixture_of_other_formulas": [{"formula": "Ba3As2", "space_group": "I-42d", "share_of_atoms": 0.5, "formation_energy_eV_per_atom": -1.353, "structure_is_by_analogy": true}, {"formula": "Ba3Sb2", "space_group": "Pnma", "share_of_atoms": 0.5, "formation_energy_eV_per_atom": -1.299, "structure_is_from": "our own calculations"}], "energy_above_that_mixture_meV_per_atom": 28}, "structure": {"cell": {"a": 9.745, "b": 9.064, "c": 9.367, "beta": 99.86}, "sites": [["Ba", "4e", 0.0514, 0.0044, 0.2218], ["Ba", "4e", 0.2666, 0.1125, 0.5823], ["Ba", "4e", 0.3735, 0.7071, 0.4804], ["Sb", "4e", 0.4091, 0.0651, 0.2639], ["As", "4e", 0.0625, 0.7168, 0.0168]], "relaxed_in": "r²SCAN+rVV10", "before_relaxation": {"source": "a calculated one from the Alexandria database", "space_group": "P2_1/c", "cell": {"a": 9.857, "b": 9.141, "c": 9.533, "beta": 99.22}, "sites": [["Ba", "4e", 0.054, 0.0026, 0.2227], ["Ba", "4e", 0.2689, 0.1161, 0.5817], ["Ba", "4e", 0.3723, 0.7046, 0.485], ["Sb", "4e", 0.4119, 0.0652, 0.2657], ["As", "4e", 0.0595, 0.7175, 0.0127]]}}, "notes_on_the_results": {"notes": ["Through its 4 As, Ba1 shares edges with 6 Ba, and corners with 12 Ba (Ba–As–Ba 81 to 162°). Through its 2 As, Ba2 shares edges with 3 Ba, and corners with 6 Ba (Ba–As–Ba 72 to 157°). Through its 1 As, Ba3 shares corners with 6 Ba (Ba–As–Ba 72 to 157°). That count leaves out Sb.", "Learned potentials relaxed some other structures of this formula and put them higher, and DFT didn't calculate them. The nearest is in space group Pm-3m, and is estimated to lie about 255 meV per atom higher.", "The relaxed crystal is itself among the listed phases, one from Alexandria.", "No moments survive from a start with parallel spins.", "The band gap is indirect, from the zone-boundary point k = (0.5, 0, 0) to a point near k = (0.04, 0, 0.47). The least direct gap lies at Γ. Here k is in the reciprocal axes of the conventional cell."]}, "run_times": {"relaxation_and_ground_state": ["The learned potential PET-MAD, first guess at the structure, which DFT may not use (20 atoms): 18 s on 4 vCPUs (AMD EPYC).", "r²SCAN+rVV10 single point, 2 runs (20 atoms): 11 s (3×3×3 k-mesh) and 14 s (12 k-points, spin-polarised) on 16 vCPUs (AMD EPYC).", "r²SCAN+rVV10 relaxation, 2 runs (20 atoms): 21 s (54 k-points, 2 steps) and 24 s (24 k-points, 6 steps) on 16 vCPUs (AMD EPYC).", "r²SCAN+rVV10 single point with band energies, 3 runs (20 atoms, 36 k-points): from 18 s (bands at 22 k-points) to 40 s (bands at 90 k-points) on 16 vCPUs (AMD EPYC), summing to 97 s.", "r²SCAN+rVV10+SOC single point with band energies (20 atoms, 3×3×3 k-mesh, bands at 14 k-points): 45 s on 16 vCPUs (AMD EPYC).", "Together these used 58 vCPU-minutes."]}}